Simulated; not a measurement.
{"step": "Si• + H₂ → Si–H + H", "site": "a dangling bond on Si, backed by three O", "place": "3.6 Å into the amorphous SiO₂ from interface 2, Si(001) under SiO₂", "stack": "SiO₂ on Si(001) (model 3)", "series": ["a molecule that passivates one dangling bond and frees an H atom (at H113, a dangling bond on Si, backed by three O) in a stack of SiO₂ on Si(001) (model 3), by the molecule", "the step X• + H₂ → X–H + H (X is the site's own atom), at the dangling bonds in a stack of SiO₂ on Si(001) (model 3)", "X• + H₂ → X–H + H (X is the site's own atom), at the dangling bond that H113 leaves in a stack of SiO₂ on Si(001) (model 3), and in stacks of the same bonding, by the stack's biaxial strain", "X• + H₂ → X–H + H (X is the site's own atom), at the dangling bond that H113 leaves in a stack of SiO₂ on Si(001) (model 3), and in stacks of the same bonding, by the channel's share of Ge"], "model": "The clean cell has 208 atoms and is 10.9 × 10.9 Å in the plane. It repeats 18 Å of Si and 12 Å of amorphous SiO₂, with no vacuum. In the plane the Si has r²SCAN's lattice constant (a = 5.444 Å). The film is one small, fully bonded network of about 2.2 g/cm³, which stands in for the glass. The channel's atoms with one, two and three bonds to O number 2, 5 and 2 at interface 1, and 2, 5 and 0 at interface 2. The cell is one of 48 networks that were annealed by switching bonds under a model of springs, with six H atoms on chosen sorts of site. The learned potential PET-MAD relaxed the lowest, and r²SCAN chose among eight for a low energy, a clean gap, a small field in the channel and a usual density. The cell was aged until 47 anneals and pushes with PET-MAD proposed nothing that r²SCAN put 0.01 eV lower. r²SCAN then relaxed its atoms and its period. A real interface has many local structures, and this is only one. The disorder of so small a cell leaves a built-in field of about 0.5 V/nm in the film, in HSE06, which shifts its levels with depth.", "method": "Plane-wave PAW DFT in our DFT code, with waves that fade out about a cutoff of 510 eV and end at 561, the one k-point (¼, ¼, ¼) and 0.01 eV of Gaussian smearing. A model of springs sketched routes for this step, with its possible partners and the sides from which they meet. A learned potential followed those, and proposed 2 routes. The meta-GGA r²SCAN took a single point at each one's top, and relaxed the ends of the lowest 1, with all atoms free in a fixed lattice. It ran a climbing-image nudged elastic band of five inner images on 1 of them. The screened hybrid HSE06 then relaxed that route's ends and band again. The values in the double range-separated hybrid HISS and the long-range corrected hybrid LC-ωPBE are single points on HSE06's structures. The values in r²SCAN+rVV10 and the GGA RPBE are single points on r²SCAN's structures. The periodic images of each stage's fitted dipole are removed by this study's own model of layered dielectrics. Every functional's start, top and end were solved with a search for lower electronic states. This is one step at one site of one model, and another mechanism can be lower. The energies have no vibrations, tunnelling or temperature.", "known_errors": "Against 10 measured activation energies of H₂'s reaction with dangling bonds and of the H's loss, with zero-point terms, HSE06 was 0.35 eV off on average (16% of their size). That missed our marks, but beat predicting no change between like cases. The others' mean misses were: HISS 0.36 eV (17%), r²SCAN 0.39 eV (18%). At the Si and Ge of a channel, its barriers counted from H₂ in the gas were on average 0.33 eV too low (21%), and its energies to free an H atom 0.48 eV too high (18%). Some of the measured barriers count from H₂ dissolved in the oxide, which could move that first error by 0.1 eV (6%) either way. Those are all in Si, SiGe, SiC or SiO₂, and no other material's, passivant's or step's energy was checked. In 162 cases drawn at random, a wider search from another seed found a top over 0.1 eV lower in r²SCAN for 11, by up to 1.05 eV (65% of its barrier). In 124 cases, VASP's r²SCAN barrier on the same structures differed by 0.01 eV on average (0.9%). A site alone was relaxed once from the clean stack's structure, with no search for lower forms. ", "conventions": "The reaction energy is the end's less the start's. Each is this route's own local minimum, with the reactants or the products side by side, and their lowest form can lie well under it. Atoms keep their numbers in the clean stack, but for added ones and the site's own H, which follow those, and z runs across the layers. Each near atom is given in one periodic image, so a bond may cross the cell's edge. An IAO charge is an atom's charge in our DFT code's intrinsic atomic orbitals.", "bonds_in_HSE06": {"broken": ["H209–H210"], "formed": ["Si112–H209"]}, "barrier_eV": {"HSE06": 0.46, "HISS": 0.47, "LC-ωPBE": 0.52, "r²SCAN": 0.46, "r²SCAN+rVV10": 0.47, "RPBE": 0.55}, "reverse_barrier_eV": {"HSE06": 0.16, "HISS": 0.25, "LC-ωPBE": 0.27, "r²SCAN": 0.07, "r²SCAN+rVV10": 0.08, "RPBE": 0.0}, "reaction_energy_eV": {"HSE06": 0.3, "HISS": 0.23, "LC-ωPBE": 0.25, "r²SCAN": 0.39, "r²SCAN+rVV10": 0.39, "RPBE": 0.55}, "eV over the neutral dangling bond alone and H₂ in the gas": {"start": {"HSE06": 0.02, "HISS": 0.01, "LC-ωPBE": 0.04, "r²SCAN": -0.02, "r²SCAN+rVV10": -0.1, "RPBE": 0.11}, "top": {"HSE06": 0.48, "HISS": 0.48, "LC-ωPBE": 0.56, "r²SCAN": 0.44, "r²SCAN+rVV10": 0.37, "RPBE": 0.65}, "end": {"HSE06": 0.32, "HISS": 0.24, "LC-ωPBE": 0.29, "r²SCAN": 0.37, "r²SCAN+rVV10": 0.29, "RPBE": 0.65}}, "eV over the neutral passivated site alone and a free H atom": {"start": {"HSE06": -0.28, "HISS": -0.21, "LC-ωPBE": -0.22, "r²SCAN": -0.46, "r²SCAN+rVV10": -0.52, "RPBE": -0.41}, "top": {"HSE06": 0.18, "HISS": 0.26, "LC-ωPBE": 0.3, "r²SCAN": 0.01, "r²SCAN+rVV10": -0.05, "RPBE": 0.13}, "end": {"HSE06": 0.02, "HISS": 0.02, "LC-ωPBE": 0.03, "r²SCAN": -0.06, "r²SCAN+rVV10": -0.13, "RPBE": 0.13}}, "reaction_energy_between_the_separated_parts_eV": {"HSE06": 0.3, "HISS": 0.22, "LC-ωPBE": 0.26, "r²SCAN": 0.44, "r²SCAN+rVV10": 0.42, "RPBE": 0.52}, "agreement_of_the_functionals": {"spread_of_the_barrier": "0.09 eV, or 20% of HSE06's barrier", "all_give_the_reaction_energy_one_sign": true}, "paths": {"HSE06": {"distance_along_it_angstrom": [0.0, 0.68, 1.27, 1.91, 2.74, 3.54, 4.34], "uncorrected_energy_eV": [0.0, 0.04, 0.16, 0.46, 0.33, 0.32, 0.3], "lengths_angstrom": {"Si112–H209": [2.98, 2.63, 2.25, 1.59, 1.47, 1.47, 1.47], "H209–H210": [0.75, 0.75, 0.76, 1.13, 2.08, 2.33, 2.56]}}, "r²SCAN": {"distance_along_it_angstrom": [0.0, 0.4, 0.94, 1.88, 2.39, 2.85, 3.41], "uncorrected_energy_eV": [0.0, 0.01, 0.08, 0.46, 0.41, 0.4, 0.39], "lengths_angstrom": {"Si112–H209": [3.03, 2.82, 2.48, 1.6, 1.48, 1.47, 1.47], "H209–H210": [0.75, 0.75, 0.75, 1.13, 1.75, 2.16, 2.2]}}}, "hydrogen's_vibrations_in_r²SCAN": {"moving_atoms_with_all_others_held": ["H209", "H210"], "harmonic_modes_per_cm": {"start": [90, 114, 229, 268, 280, 4343], "top": ["942i", 175, 249, 928, 952, 1117], "end": [106, 151, 262, 816, 851, 2226], "H₂ in the gas": [4437]}, "zero_point_energy_to_add_eV": {"barrier": {"H": -0.118, "D": -0.083}, "top_over_H₂_in_the_gas": {"H": -0.06, "D": -0.04}, "reverse_barrier": {"H": -0.062, "D": -0.044}, "reaction_energy": {"H": -0.057, "D": -0.04}}}, "rates": {"about": "Estimates as (kT/h) exp(−barrier/kT), with any zero-point term above, and with no entropy or tunnelling. They are for atoms that already lie as at that end, so the supply of a reactant isn't in them. A barrier under 0.15 eV has none, nor has a path with no top between its ends, or an end that is held or that lies over a dip. The isotope ratio is from the harmonic partition functions of the modes above. An error of 0.1 eV is a factor of 18 at 125 °C, and of 6 at 400 °C.", "forward at 125 °C": {"log10_per_second": {"HSE06": 8.6, "HISS": 8.5, "LC-ωPBE": 7.8, "r²SCAN": 8.6, "r²SCAN+rVV10": 8.5, "RPBE": 7.5}, "spread_in_decades": 1.1, "rate_over_that_with_D_for_every_moving_H": 5.1}, "forward at 400 °C": {"log10_per_second": {"HSE06": 10.6, "HISS": 10.5, "LC-ωPBE": 10.1, "r²SCAN": 10.6, "r²SCAN+rVV10": 10.5, "RPBE": 9.9}, "spread_in_decades": 0.7, "rate_over_that_with_D_for_every_moving_H": 3.0}, "reverse at 125 °C": {"log10_per_second": {"HISS": 10.5, "LC-ωPBE": 10.3}, "spread_in_decades": 0.2, "rate_over_that_with_D_for_every_moving_H": 2.3}, "reverse at 400 °C": {"log10_per_second": {"HISS": 11.7, "LC-ωPBE": 11.6}, "spread_in_decades": 0.1, "rate_over_that_with_D_for_every_moving_H": 1.8}}, "electrons_in_HSE06": {"gap of Si, eV": 1.13, "start": {"iao_charges": {"H209": -0.01, "H210": 0.0, "Si112": 1.4}, "hirshfeld_spins": {"Si112": 0.65}, "localised orbitals over the valence edge of Si": [{"eV": -0.8, "spin": "up", "filling": 1.0, "largest_shares": {"Si112": 0.31, "O151": 0.06, "O199": 0.05, "H209": 0.05}}]}, "top": {"iao_charges": {"H209": -0.15, "H210": -0.04, "Si112": 1.58}, "hirshfeld_spins": {"H210": 0.54, "Si112": 0.21, "H209": 0.09}, "localised orbitals over the valence edge of Si": [{"eV": -0.65, "spin": "up", "filling": 1.0, "largest_shares": {"H210": 0.32, "H209": 0.13, "Si112": 0.09}}]}, "end": {"iao_charges": {"H209": -0.18, "H210": 0.01, "Si112": 1.59}, "hirshfeld_spins": {"H210": 0.88}, "localised orbitals over the valence edge of Si": [{"eV": -2.87, "spin": "up", "filling": 1.0, "largest_shares": {"H210": 0.7}}]}}, "ends_in_HSE06": {"start": [{"atom": "H209", "bonds_angstrom": {"H210": 0.747}}, {"atom": "H210", "bonds_angstrom": {"H209": 0.747}}, {"atom": "Si112", "bonds_angstrom": {"O195": 1.62, "O199": 1.626, "O151": 1.645}, "bond_angles_degrees": [105.7, 109.8, 112.6]}], "end": [{"atom": "H209", "bonds_angstrom": {"Si112": 1.466}}, {"atom": "H210", "bonds_angstrom": {}}, {"atom": "Si112", "bonds_angstrom": {"H209": 1.466, "O195": 1.614, "O199": 1.621, "O151": 1.637}, "bond_angles_degrees": [106.1, 108.4, 109.5, 110.0, 110.3, 112.5]}]}, "near_atoms_in_HSE06_angstrom": {"start": {"H210": [0.62, 0.34, -0.8], "H209": [0.23, -0.02, -0.28], "Si112": [-1.27, -2.03, 1.32], "O178": [-0.28, 2.06, 2.21], "H115": [-1.44, 2.67, -1.3], "O143": [2.03, -2.63, 0.62], "O202": [1.97, 0.87, 2.64], "O195": [-2.04, -2.83, 0.14], "O162": [-2.64, 2.12, 1.04], "O158": [1.82, 1.95, -2.39], "O114": [-1.89, 2.26, -2.05], "O151": [-0.17, -3.09, 1.94], "O199": [-2.34, -1.53, 2.44], "O163": [3.77, -0.65, -0.18], "Si130": [1.14, -3.81, 1.31], "O145": [-2.63, -2.29, -2.36], "Si132": [2.8, 2.92, -1.54], "O182": [3.81, 1.99, -0.7], "Si127": [1.31, 1.77, -3.92], "O206": [1.51, -2.25, -3.6], "Si121": [-2.74, -3.38, -1.19], "O172": [1.26, 0.22, -4.39], "Si129": [-3.28, -0.69, 3.45], "O164": [0.67, -4.9, 0.21]}, "top, those over 0.1 Å from the start": {"H210": [0.0, 0.0, 0.0], "H209": [-0.52, -0.8, 0.62]}, "end, those over 0.1 Å from the start": {"H210": [-0.22, -0.38, -1.69], "H209": [-0.55, -0.84, 0.81]}}, "run_times": ["r²SCAN relaxation in our DFT code (208 atoms): 37 s on 16 vCPUs (AMD EPYC).", "r²SCAN single point with a search for lower states in our DFT code, 5 runs (207 to 209 atoms): 67 to 121 s each on 16 vCPUs (AMD EPYC).", "sketches of the reaction's routes from a model of springs: 3 s on 2 vCPUs (AMD EPYC).", "searches for saddles and their ends with a learned potential, and not DFT (209 atoms): 66 s on one shared H100.", "r²SCAN single point in our DFT code, 2 runs (209 atoms): 41 to 55 s each on 16 vCPUs (AMD EPYC).", "r²SCAN relaxation of a reaction's end in our DFT code, 3 runs (207 to 209 atoms): 64 to 112 s each on 16 vCPUs (AMD EPYC).", "r²SCAN elastic band in our DFT code (209 atoms): 1,002 s on 16 vCPUs (AMD EPYC).", "HSE06 relaxation in our DFT code (208 atoms): 17 s on one H200.", "HSE06 single point with a search for lower states in our DFT code, 4 runs (207 to 209 atoms): 27 to 31 s each on one H200.", "HSE06 relaxation of a reaction's end in our DFT code (209 atoms): 609 s on 16 vCPUs (AMD EPYC).", "HSE06 relaxation of a reaction's end in our DFT code, 2 runs (207 to 209 atoms): 17 to 29 s each on one H200.", "HSE06 elastic band in our DFT code (209 atoms): 139 s on one H200.", "HSE06 single point with a search for lower states in our DFT code (209 atoms): 29 s on one H100.", "HISS single point with a search for lower states in our DFT code, 5 runs (207 to 209 atoms): 40 to 53 s each on one H200.", "RPBE single point with a search for lower states in our DFT code, 5 runs (207 to 209 atoms): 53 to 101 s each on 16 vCPUs (AMD EPYC).", "r²SCAN+rVV10 single point with a search for lower states in our DFT code, 5 runs (207 to 209 atoms): 80 to 115 s each on 16 vCPUs (AMD EPYC).", "LC-ωPBE single point with a search for lower states in our DFT code, 5 runs (207 to 209 atoms): 52 to 61 s each on one H200.", "r²SCAN displacements of hydrogen in our DFT code, 3 runs (209 atoms): 297 to 375 s each on 16 vCPUs (AMD EPYC)."]}